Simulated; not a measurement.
{"formula": "CoSn2F11", "space_group": "Ibam", "property": "orbital make-up of the electronic states", "method": {"name": "r²SCAN+U (U = 2.3 eV on Co), with Löwdin's projections of the states", "program": "our DFT code", "known_error": "In our tests on eleven compounds of Cr to Ni, VASP's U, which acts on other orbitals than our DFT code's, gave the d states 1 to 9 points more of the valence edge, in one made the lowest empty state another band's, and moved the d states' centre up by up to 0.4 eV and the anion's p down by up to 0.6 in the five where those were compared, while another choice of orbitals often changes a share by 10 to 60% of itself."}, "notes": ["Our DFT code projects the states on free atoms' orbitals, made orthogonal by Löwdin's method, and our own script averages over energy, so counts and shares are approximate.", "A shell's centre is the mean energy of the middle 80% of its filled states, over all its element's atoms, and its marks are the means around their 10% and 90% points. Its count includes its share of the bonds, so a formally empty shell has one too.", "What a shell has below the lowest energy that is counted, as in the 2s bands of N, O and F, is left out, so its count can be short.", "Energies are from the valence-band top, and states are counted down to −12 eV, or −17 for Sn 5s. A shell may have gaps between its marks, so its centre is a mean and needn't be a level. Weight in a distant band can pull a mark far out, and the centre too.", "The U lowers the filled states of the shell that it acts on and raises the empty ones, so these figures depend on its size.", "The shares of the highest filled and the lowest empty state are means over any states that are degenerate with them. Those within 0.3 eV can differ, since a flatter band nearby can outweigh that state.", "The rest of the states lies in shells that aren't named, such as most elements' outer s, or in no orbital, as between the atoms. Most metals' empty p shells aren't projected on, so their neighbours' counts and shares take in part of that weight.", "These states are calculated without spin–orbit coupling, which would split Sn 5p.", "The remaining notes are on the crystal's structure and ground state.", "In our tests on five chlorides and bromides, the gap in r²SCAN with a U was up to 1.5 eV too narrow. We have tested no fluoride, whose gap may be several eV too narrow.", "r²SCAN+U can choose the wrong magnetic order, or give one to a crystal that really has none."], "caution": "The crystal's structure or ground state is in some doubt; see the notes after the results.", "values": {"filled_shells": {"Co 3d": {"electrons_per_atom": 6.6, "centre_eV": -5.08, "lower_mark_eV": -7.2, "upper_mark_eV": -1.4}, "Sn 5s": {"electrons_per_atom": 0.5, "centre_eV": -6.29, "lower_mark_eV": -7.5, "upper_mark_eV": -3.2}, "Sn 5p": {"electrons_per_atom": 0.6, "centre_eV": -3.78, "lower_mark_eV": -6.1, "upper_mark_eV": -1.5}, "F 2p": {"electrons_per_atom": 5.6, "centre_eV": -2.03, "lower_mark_eV": -4.8, "upper_mark_eV": -0.4}}, "shares_within_0.3_eV_of_the_valence_band_top_percent": {"F 2p": 99}, "shares_within_0.3_eV_of_the_conduction_band_bottom_percent": {"Co 3d": 81, "F 2p": 18, "the rest": 1}, "shares_of_the_highest_filled_state_percent": {"F 2p": 100}, "shares_of_the_lowest_empty_state_percent": {"Co 3d": 81, "F 2p": 18, "the rest": 1}}, "structure": {"cell": {"a": 7.715, "b": 9.547, "c": 9.968}, "sites": [["Co", "4a", 0, 0, 0.25], ["Sn", "8j", 0.1189, 0.3081, 0], ["F", "4d", 0.5, 0, 0], ["F", "8j", 0.1396, 0.7166, 0], ["F", "16k", 0.079, 0.1322, 0.1287], ["F", "16k", 0.2166, 0.3889, 0.1604]], "relaxed_in": "r²SCAN+U (U = 2.3 eV on Co)", "starting_structure": "a calculated one from the Alexandria database"}, "ground_state": {"method": "r²SCAN+U", "program": "our DFT code", "energy_above_hull_meV_per_atom": 118, "magnetic_order": "antiferromagnetic"}, "notes_on_the_results": {"notes": ["The remaining notes are on the crystal's structure and ground state.", "The electrons with a U may settle in several states, and this is the lowest that a search found in this cell."]}, "run_times": {"this_property": ["Our DFT code, r²SCAN+U single point with density of states (28 atoms, 4×4×4 k-mesh, 9×9×9 k-mesh for the density of states, spin-polarised): 2.9 min on 16 vCPUs (AMD EPYC)."]}}